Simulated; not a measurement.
{"formula": "GaP", "space_group": "F-43m", "property": "a dopant's or impurity's charge states, levels and formation energy", "of": {"defect": "Ca on Ga's site"}, "series": ["Guests on Ga's site in GaP (F-43m)", "Ca on Ga's site in different crystals"], "results": {"r²SCAN": {"method": {"name": "r²SCAN supercell at one k-point, searched from several starting structures in PBEsol, corrected for its size, and set against HSE06's band edges, with the energies of the states that are stable or nearly so from a larger supercell of 128 atoms", "program": "VASP 6.6.1 for the supercells and the alignment of the band edges, and our DFT code for the host's permittivities, gap in HSE06 and competing phases, with our own scripts for the search, the relaxations and the size correction", "known_error": "As it's run here, 23 levels of single acceptors were 0.20 eV from measured ones on average, or 48% of their mean depth, and mostly too deep. It gave no value for 1 more, which may be the harder ones. The tests of the method as it's run here weren't blind: the calculation, and our rules for which values count, were refined after results on those cases had been seen, though nothing was fitted to them. With earlier builds and no larger supercell, a blind test missed our pass mark on 15 acceptors, whose depths were 0.20 eV from measured ones on average (75% of the mean depth), and mostly too large. Formation energies were checked only for 8 interstitial 3d metals in Si, and were 0.43 eV (16%) from measured ones on average, and mostly too low.", "formation_energies": "They are VASP's, all lowered by 0.06 eV, which is our DFT code's difference from it on single points at a charge of −1, each with its own elements. That is because VASP's PAW files here are lighter."}, "values": {"host_band_gap_in_HSE06_eV": 2.26, "stable_charges": [0, -1], "further_charges_may_be_stable": true, "transition_levels": [{"charges": "0/-1", "above_valence_band_eV": 0.48, "below_conduction_band_eV": 1.78}], "formation_energy_with_fermi_level_at_valence_band_top_eV": {"0": 2.81, "-1": 3.29}, "formation_energy_with_fermi_level_in_mid_gap_eV": 2.16, "growth_for_these_energies": {"favours_the_defect": "most", "chemical_potentials_from_elements_at_0_K_eV": {"Ca": -2.22, "Ga": -0.7}, "in_equilibrium_with": ["solid Ca₅P₈ from the Materials Project", "solid Ca₅Ga₂P₆ (structure by analogy)"]}, "unpaired_electrons": {"0": 1, "-1": 0}}, "bader_charges": {"method": "Bader's partition of r²SCAN's density in our DFT code, on VASP's structures and spins, in units of e. They are usually much smaller than formal charges.", "by_the_cell's_charge": {"+1": {"guest": 1.42, "atom_that_it_replaces": 0.92, "nearest_neighbours": [{"element": "P", "count": 4, "mean_charge": -0.96, "in_the_perfect_crystal": -0.92}]}, "0": {"guest": 1.4, "atom_that_it_replaces": 0.92, "nearest_neighbours": [{"element": "P", "count": 4, "mean_charge": -1.04, "in_the_perfect_crystal": -0.92}]}, "−1": {"guest": 1.37, "atom_that_it_replaces": 0.92, "nearest_neighbours": [{"element": "P", "count": 4, "mean_charge": -1.13, "in_the_perfect_crystal": -0.92}]}}}, "second_code": {"method": "Our DFT code repeated the stable states in r²SCAN as single points on VASP's structures and spins, with its own PAW files and its own energies of the elements. It then searched each for a lower electronic state, with the spin free and the atoms held. The structures, the band edges, any change in a larger supercell and any hydrogen-like estimate are taken from the first calculation, so those aren't checked.", "levels_above_valence_band": {"(0/−1)": {"VASP_eV": 0.48, "dft_eV": 0.45, "difference_as_percent_of_the_gap": -1.1}}, "formation_energy_from_the_elements_in_mid_gap": {"VASP_eV": 0.69, "dft_eV": 0.63, "difference_as_percent": -8.2}, "search_by_charge": {"+1": "It found no state more than 0.05 eV lower.", "0": "It found no state more than 0.05 eV lower.", "−1": "It found no state more than 0.05 eV lower."}}}, "HSE06": {"method": {"name": "HSE06 supercell at one k-point, with the atoms relaxed from where r²SCAN left them after a search in PBEsol, and corrected for its size, with r²SCAN's changes of energy in a larger supercell of 128 atoms", "program": "Our DFT code, after the semilocal runs in VASP 6.6.1, with our own scripts for the search, the relaxations and the size correction", "known_error": "As it's run here, 22 levels of single acceptors were 0.12 eV from measured ones on average, or 29% of their mean depth. It gave no value for 2 more, which may be the harder ones. The tests of the method as it's run here weren't blind: the calculation, and our rules for which values count, were refined after results on those cases had been seen, though nothing was fitted to them."}, "values": {"host_band_gap_eV": 2.26, "stable_charges": [1, 0, -1], "transition_levels": [{"charges": "+1/0", "above_valence_band_eV": 0.12, "below_conduction_band_eV": 2.14}, {"charges": "0/-1", "above_valence_band_eV": 0.35, "below_conduction_band_eV": 1.91}]}}, "DD-RSH-CAM": {"method": {"name": "DD-RSH-CAM supercell at one k-point, with the atoms relaxed from where r²SCAN left them after a search in PBEsol, and corrected for its size, with r²SCAN's changes of energy in a larger supercell of 128 atoms", "program": "Our DFT code, after the semilocal runs in VASP 6.6.1, with our own scripts for the search, the relaxations and the size correction", "known_error": "As it's run here, 20 levels of single acceptors were 0.53 eV from measured ones on average, or 122% of their mean depth, and mostly too deep. We count that as a miss. It gave no value for 4 more, which may be the harder ones. The tests of the method as it's run here weren't blind: the calculation, and our rules for which values count, were refined after results on those cases had been seen, though nothing was fitted to them."}, "values": {"host_band_gap_eV": 2.31, "stable_charges": [1, 0, -1], "transition_levels": [{"charges": "+1/0", "above_valence_band_eV": 0.27, "below_conduction_band_eV": 2.04}, {"charges": "0/-1", "above_valence_band_eV": 0.49, "below_conduction_band_eV": 1.82}]}}}, "agreement": "The functionals r²SCAN, HSE06 and DD-RSH-CAM agree that this defect can turn negative (an acceptor level), but not on whether it can also turn positive (a donor level): in r²SCAN it is stable at a charge of 0 and −1; in HSE06 and DD-RSH-CAM at +1, 0 and −1. A level counts here however deep it is, and needn't dope the crystal. In r²SCAN a state at a disputed charge isn't counted, so that difference may not be real. Further charges may be stable in r²SCAN. Of the levels that can be compared, (+1/0) differs most: HSE06 and DD-RSH-CAM put it 5% and 12% of the way up their gaps, and differ by 7% of the gap. These results aren't independent: the hybrids start from r²SCAN's structures and spins, or from each other's, and try no other charge, and r²SCAN takes HSE06's band edges.", "formation_energy_from_the_elements_in_mid_gap": {"about": "The guest comes from its element at 0 K, and any atom that it replaces returns to its own, so no compound limits their chemical potentials. The Fermi level is in the middle of HSE06's gap, and each method has its own lowest charge there. The elements have r²SCAN's structures and magnetic orders in each method, but for weak moments and moves worth under 0.05 eV, and any change that r²SCAN found in a larger supercell is added in each. Unless it's noted otherwise, the r²SCAN and rev-vdW-DF2 values are VASP's, shifted by our DFT code's difference from it on single points in r²SCAN. The HSE06 value comes from the same code and supercells as its levels, with no dispersion forces. The rev-vdW-DF2 value comes from single points in VASP on r²SCAN's structures and spins, at each charge within 0.5 eV of the lowest in r²SCAN. HSE06's and rev-vdW-DF2's formation energies haven't been checked against measurements.", "r²SCAN": {"program": "VASP, shifted towards our DFT code", "charge": -1, "energy_eV": 0.63}, "HSE06": {"program": "our DFT code", "charge": -1, "energy_eV": 0.86, "by_charge_with_fermi_level_at_valence_band_top_eV": {"+1": 1.52, "0": 1.64, "−1": 1.99}}, "rev-vdW-DF2": {"program": "VASP, shifted towards our DFT code", "charge": -1, "energy_eV": 0.55}, "agreement": {"on_the_sign": "they agree", "spread_eV": 0.31, "spread_as_percent_of_the_mean_size": 46}}, "explaining_quantities": {"about": "These are for the first supercell, and the charges that came out stable, except those whose energy is only an estimate. Each functional relaxes from the last one's structure, and stops once it's predicted to gain under 8 meV more (16 in r²SCAN, after its first step), so distances may be a few hundredths of an Å off its own minimum, or still the last one's. One k-point can split bonds that should be equal, by as much as 6% for a soft centre in a narrow gap, and so a splitting of that size doesn't show a real distortion. A guest's move off its site may be false too. Orbitals are Kohn–Sham ones at the supercell's one k-point, which misses the band edges, and count from that functional's own valence-band top with no correction for the cell's charge, so they aren't transition levels. The nearest atoms needn't all be bonded.", "host_band_edges_on_r²SCAN's_structure_with_the_mean_potentials_aligned": {"r²SCAN": {"valence_band_top_eV": 0.0, "conduction_band_bottom_eV": 1.85}, "HSE06": {"valence_band_top_eV": -0.25, "conduction_band_bottom_eV": 2.01}}, "host_static_permittivity_in_r²SCAN_principal_values": [11.4, 11.4, 11.4], "r²SCAN": {"moments_and_shares": "within VASP's atomic spheres", "nearest_atoms_of_the_replaced_atom_Å": {"P": [2.36, 2.36, 2.36, 2.36]}, "by_charge": {"+1": {"is_settled": false, "nearest_atoms_Å": {"P": [2.67, 2.69, 2.81, 2.82]}, "guest_off_its_site_Å": 0.98, "largest_move_of_a_host_atom_Å": 0.76, "the_cell's_moment_μB": 0, "highest_filled_orbital": {"eV": -0.26, "percent_on_the_guest": 1}, "lowest_empty_orbital": {"eV": 0.54, "percent_on_the_guest": 5}}, "0": {"nearest_atoms_Å": {"P": [2.62, 2.62, 2.73, 2.74]}, "guest_off_its_site_Å": 0.7, "largest_move_of_a_host_atom_Å": 0.62, "the_cell's_moment_μB": 1, "moment_on_the_guest_μB": 0.04, "highest_filled_orbital": {"eV": 0.1, "percent_on_the_guest": 5}, "lowest_empty_orbital": {"eV": 0.58, "percent_on_the_guest": 8}}, "-1": {"nearest_atoms_Å": {"P": [2.58, 2.59, 2.62, 2.63]}, "guest_off_its_site_Å": 0.21, "largest_move_of_a_host_atom_Å": 0.39, "the_cell's_moment_μB": 0, "highest_filled_orbital": {"eV": 0.19, "percent_on_the_guest": 8}, "lowest_empty_orbital": {"eV": 2.26, "percent_on_the_guest": 1}}}}, "HSE06": {"moments_and_shares": "Hirshfeld's and Voronoi's, in our DFT code", "nearest_atoms_of_the_replaced_atom_Å": {"P": [2.36, 2.36, 2.36, 2.36]}, "by_charge": {"+1": {"nearest_atoms_Å": {"P": [2.7, 2.71, 2.79, 2.79]}, "guest_off_its_site_Å": 0.95, "largest_move_of_a_host_atom_Å": 0.78, "the_cell's_moment_μB": 0, "highest_filled_orbital": {"eV": -0.3, "percent_on_the_guest": 1}, "lowest_empty_orbital": {"eV": 0.93, "percent_on_the_guest": 6}}, "0": {"nearest_atoms_Å": {"P": [2.61, 2.62, 2.7, 2.72]}, "guest_off_its_site_Å": 0.67, "largest_move_of_a_host_atom_Å": 0.6, "the_cell's_moment_μB": 1, "moment_on_the_guest_μB": 0.08, "highest_filled_orbital": {"eV": 0.03, "percent_on_the_guest": 4}, "lowest_empty_orbital": {"eV": 0.89, "percent_on_the_guest": 8}}, "-1": {"nearest_atoms_Å": {"P": [2.59, 2.59, 2.63, 2.65]}, "guest_off_its_site_Å": 0.2, "largest_move_of_a_host_atom_Å": 0.38, "the_cell's_moment_μB": 0, "highest_filled_orbital": {"eV": 0.12, "percent_on_the_guest": 7}, "lowest_empty_orbital": {"eV": 2.69, "percent_on_the_guest": 1}}}}, "DD-RSH-CAM": {"moments_and_shares": "Hirshfeld's and Voronoi's, in our DFT code", "nearest_atoms_of_the_replaced_atom_Å": {"P": [2.36, 2.36, 2.36, 2.36]}, "by_charge": {"+1": {"nearest_atoms_Å": {"P": [2.71, 2.73, 2.78, 2.79], "Ga": [3.37, 3.38]}, "guest_off_its_site_Å": 1.0, "largest_move_of_a_host_atom_Å": 0.81, "the_cell's_moment_μB": 0, "highest_filled_orbital": {"eV": -0.28, "percent_on_the_guest": 1}, "lowest_empty_orbital": {"eV": 1.17, "percent_on_the_guest": 6}}, "0": {"nearest_atoms_Å": {"P": [2.61, 2.61, 2.68, 2.7]}, "guest_off_its_site_Å": 0.69, "largest_move_of_a_host_atom_Å": 0.6, "the_cell's_moment_μB": 1, "moment_on_the_guest_μB": 0.08, "highest_filled_orbital": {"eV": 0.05, "percent_on_the_guest": 4}, "lowest_empty_orbital": {"eV": 1.06, "percent_on_the_guest": 8}}, "-1": {"nearest_atoms_Å": {"P": [2.58, 2.58, 2.62, 2.64]}, "guest_off_its_site_Å": 0.21, "largest_move_of_a_host_atom_Å": 0.38, "the_cell's_moment_μB": 0, "highest_filled_orbital": {"eV": 0.15, "percent_on_the_guest": 7}, "lowest_empty_orbital": {"eV": 2.75, "percent_on_the_guest": 1}}}}}, "structure": {"host": {"relaxed_in": "r²SCAN", "relaxed_by": "our DFT code", "cell": {"a": 5.452}, "sites": [["Ga", "4a", 0, 0, 0], ["P", "4c", 0.25, 0.25, 0.25]], "starting_structure": "a measured one from the Crystallography Open Database"}, "defect_in_r²SCAN": {"supercell_vectors_Å": [[-8.178, 0.0, 8.178], [0.0, 8.178, 8.178], [-8.178, 8.178, 0.0]], "the_16_nearest_atoms_from_the_guest_by_charge_Å": {"+1, not settled": [["P", 1.85, -0.57, -1.85], ["P", -1.85, -0.61, 1.85], ["P", 1.29, 2.17, 1.25], ["P", -1.25, 2.17, -1.29], ["Ga", -0.04, -1.77, 2.88], ["Ga", -2.88, -1.76, 0.04], ["Ga", 2.9, -1.75, -0.09], ["Ga", 0.09, -1.75, -2.91], ["P", -1.29, -2.94, -1.33], ["P", 1.33, -2.94, 1.29], ["Ga", 2.72, 1.02, 2.67], ["Ga", -2.67, 1.02, -2.72], ["Ga", -2.8, 1.26, 2.78], ["Ga", 2.87, 1.2, -2.87], ["P", 1.37, -0.36, 4.09], ["P", -4.1, -0.35, -1.38]], "0": [["P", 1.72, -0.89, -1.76], ["P", -1.75, -0.93, 1.71], ["P", 1.34, 2.0, 1.29], ["P", -1.31, 1.99, -1.36], ["Ga", -0.02, -2.07, 2.8], ["Ga", 2.84, -2.06, -0.08], ["Ga", -2.84, -2.07, -0.02], ["Ga", 0.04, -2.05, -2.88], ["P", 1.34, -3.32, 1.29], ["P", -1.34, -3.31, -1.39], ["Ga", 2.72, 0.75, 2.66], ["Ga", -2.69, 0.75, -2.75], ["Ga", -2.79, 0.83, 2.75], ["Ga", 2.8, 0.81, -2.84], ["Ga", 0.04, 3.38, 2.62], ["Ga", -2.65, 3.37, -0.07]], "-1": [["P", -1.56, -1.39, 1.51], ["P", 1.55, -1.32, -1.6], ["P", 1.49, 1.66, 1.37], ["P", -1.41, 1.63, -1.52], ["Ga", 0.02, -2.57, 2.69], ["Ga", -2.74, -2.57, -0.07], ["Ga", 2.8, -2.56, -0.12], ["Ga", 0.06, -2.56, -2.85], ["Ga", 2.77, 0.24, 2.64], ["Ga", -2.74, 0.2, 2.68], ["Ga", -2.69, 0.23, -2.81], ["Ga", 0.06, 2.93, 2.64], ["Ga", 2.77, 0.19, -2.82], ["Ga", -2.68, 2.92, -0.11], ["Ga", 2.75, 2.92, -0.06], ["Ga", 0.01, 2.9, -2.79]]}}}, "notes": {"on all the methods": ["Charges from +1 to −1 were calculated, in a supercell of 54 atoms whose images lie 11.6 Å apart. There, at one mean-value k-point, away from Γ, VASP relaxed 33 defect structures with PBEsol, and then, with r²SCAN, the best at each charge that the defect held. A relaxation stops, often at its first step in the second functional, once it is predicted to gain under 4 meV more in the first or 8 meV in the second (16 after its first step), and that gain is counted. One that runs out of steps may have up to 50 meV left. The size correction (after Kumagai and Oba) uses a static permittivity of 11.4. Of the structures in PBEsol, 20 began from random distortions, at charges of +1, 0 and −1. Where PBEsol left other forms near the best there, the lowest few were relaxed in r²SCAN too. Last, three in PBEsol began from the best structure of a nearby charge. That stage found no clearly lower state that is counted. Since the first supercell's size can decide between close structures, two more of them, at a charge of +1, were relaxed in r²SCAN in a larger one too. No clearly lower state came of that.", "This Ca has no valence electron left to give once the defect's charge is −1, so at +1 the further holes are on the host's atoms.", "Only the nearest neighbours are listed, so longer bonds may be left out.", "Every value leaves out spin–orbit coupling, which in r²SCAN narrows the host's gap by 0.03 eV (1%).", "The host was relaxed with its symmetry kept. On a coarser k-mesh that both codes took, VASP's gap with the supercell's PAW files differs from our DFT code's in HSE06 by +0.000 eV (+0.0%), and in DD-RSH-CAM by +0.011 eV (+0.5%).", "DD-RSH-CAM's share of exact exchange comes from the electronic permittivity in r²SCAN, and wasn't made self-consistent. Fitted to the screening in the random-phase approximation on r²SCAN's bands, its inverse range is 1.25 Å⁻¹.", "The search can still miss a lower structure. In 91 settled defects of a random sample, twelve further random starting structures at each charge that they held lowered the least energy at some Fermi level by over 0.1 eV in 11, in r²SCAN's first supercell. The median of those falls was 0.4 eV (17% of the gap), and the largest 1.9 eV. Counting unstable charges too, 27 of 424 states fell by over 0.1 eV. This record's values include no such further random structures.", "To scale any error here, 0.1 eV is 4.4% of this crystal's gap in HSE06. The tests and other runs of ours that the methods' notes cite mostly used earlier builds of the programs."], "on r²SCAN": ["Aligned by the mean electrostatic potential, HSE06's valence-band top lies 0.25 eV below r²SCAN's, and its conduction-band bottom 0.16 eV above r²SCAN's, whose gap is 1.85 eV with the supercell's settings. Unless it is said below, a deep level stays put while those edges move, so its depth changes by that edge's shift.", "With r²SCAN, VASP also relaxed the states that are stable or nearly so in a larger supercell, of 128 atoms whose images lie 15.4 Å apart, and corrected them likewise. That changed their energies by +0.23 eV at +1, +0.06 eV at 0 and −0.18 eV at −1. The results include those changes, while the structures are the first cell's. Any other charge takes the change of the nearest one that was repeated. Counting from the valence-band top, the first cell alone gave (+1/0) at 0.35 eV; (0/−1) at 0.71 eV. Not all of that is settled. A still larger cell might move (+1/0), (0/−1) and the formation energy by up to as much again, either way.", "At a charge of −1, it has 4 P at 2.58 to 2.63 Å, where Ga had 4 P at 2.36 Å. At a charge of 0, with one unpaired electron and 62% of the atoms' spin on three P, it has 4 P at 2.62 to 2.74 Å, where Ga had 4 P at 2.36 Å, and lies 0.7 Å off the site. At a charge of +1, it has 4 P at 2.67 to 2.82 Å, where Ga had 4 P at 2.36 Å, and lies 1.0 Å off the site, and 2 P atoms have moved 0.7 to 0.8 Å away from the defect's site.", "At a charge of 0 the defect can capture an electron from the conduction-band bottom, which frees 1.78 eV. Its luminescence isn't settled, since its relaxation energy depends too much on the supercell. The atoms then move, by 5.1 amu^½ Å in mass-weighted distance. Any error in HSE06's gap passes into these energies.", "These further numbers aren't settled. At a charge of 0 the search for a trapped hole found one that is bound by 0.72 eV, but only 23% of it lies on its leading atom. The distortion that traps the hole costs 0.28 eV, so that its light would peak at 1.26 eV.", "The energy at a charge of +1 turns on whether one of its orbitals shifts with a band edge from r²SCAN to HSE06, so neither that nor its levels are settled. Whether a charge more positive than 0 is stable isn't known, since that turns on an energy that this method can't give.", "These numbers aren't settled, and are only for information. With the Fermi level at the valence-band top, the formation energy came out at 2.63 eV at a charge of +1. Counted from the valence-band top, the runs put the level (+1/0) at 0.18 eV.", "The chemical potentials rest on energies at 0 K in r²SCAN, by our DFT code, of the elements, the host and any competing phases, each relaxed within its symmetry and searched for lower magnetic states in small cells. Those phases were picked from lists of known and predicted crystals by earlier calculations and learned potentials' estimates, so one may have been missed. Unmeasured cells that seem to be only the host with a little of the guest weren't counted.", "The potentials depend on a compound of which our lists have no measured structure. If it isn't really so stable, the defect would usually cost less."], "on HSE06": ["Our DFT code then relaxed the perfect cell and three of the defect's structures in HSE06, on the same lattice. The perfect cell's atoms hardly moved. The valence-band top is the perfect cell's highest level, moved by HSE06's step from its k-point to the true top, and the gap of 2.3 eV is HSE06's by our DFT code.", "At each structure's end our DFT code searched for a lower electronic state, with the net spin free. The atoms were held in that search, so it can miss a state that is lower only once they have moved. For the states that count it found none more than 0.03 eV lower.", "With r²SCAN, VASP also relaxed the states that are stable or nearly so in a larger supercell, of 128 atoms whose images lie 15.4 Å apart, and corrected them likewise. That changed their energies by +0.23 eV at +1, +0.06 eV at 0 and −0.18 eV at −1. HSE06 wasn't run in that cell, and its energies at those charges are given the same changes. A still larger cell might move a level by up to as much again, either way. Any other charge takes the change of the nearest one that was repeated.", "As the Fermi level rises through the gap, the defect's charge goes from +1 to 0, then −1. (+1/0) lies 0.12 eV above the valence-band top and 2.14 eV below the conduction-band bottom. (0/−1) lies 0.35 eV above the valence-band top and 1.91 eV below the conduction-band bottom.", "Counting from the valence-band top, the study from r²SCAN's energies, in the same gap, has (+1/0) at 0.18 eV; (0/−1) at 0.48 eV. Not all of that study's levels are settled.", "At a charge of −1, it has 4 P at 2.59 to 2.65 Å, where Ga had 4 P at 2.36 Å. At a charge of 0, with one unpaired electron and 62% of the atoms' spin on three P, it has 4 P at 2.61 to 2.72 Å, where Ga had 4 P at 2.36 Å, and lies 0.7 Å off the site. At a charge of +1, it has 4 P at 2.70 to 2.79 Å, where Ga had 4 P at 2.36 Å, and lies 1.0 Å off the site, and 2 P atoms have moved 0.7 to 0.8 Å away from the defect's site.", "The defect's own relaxation in HSE06 gained 0.02 eV at +1, 0.01 eV at 0 and 0.01 eV at −1.", "At a charge of 0 the defect can capture an electron from the conduction-band bottom, which frees 1.91 eV. Its luminescence isn't settled, since its relaxation energy depends too much on the supercell. The atoms then move, by 5.1 amu^½ Å in mass-weighted distance. Any error in HSE06's gap passes into these energies.", "The charge 0 is stable by only 0.11 eV, which is within this method's error, so it may not be stable at all."], "on DD-RSH-CAM": ["Our DFT code then relaxed the perfect cell and three of the defect's structures in DD-RSH-CAM, on the same lattice. The perfect cell's atoms hardly moved. The valence-band top is the perfect cell's highest level, moved by DD-RSH-CAM's step from its k-point to the true top, and the gap of 2.3 eV is DD-RSH-CAM's by our DFT code. DD-RSH-CAM's share of exact exchange falls from 100% at short range to 11% at long range, which is the inverse of the crystal's electronic permittivity, and is half way between at 0.4 Å.", "At each structure's end our DFT code searched for a lower electronic state, with the net spin free. The atoms were held in that search, so it can miss a state that is lower only once they have moved. For the states that count it found none more than 0.03 eV lower.", "With r²SCAN, VASP also relaxed the states that are stable or nearly so in a larger supercell, of 128 atoms whose images lie 15.4 Å apart, and corrected them likewise. That changed their energies by +0.23 eV at +1, +0.06 eV at 0 and −0.18 eV at −1. DD-RSH-CAM wasn't run in that cell, and its energies at those charges are given the same changes. A still larger cell might move a level by up to as much again, either way. Any other charge takes the change of the nearest one that was repeated.", "As the Fermi level rises through the gap, the defect's charge goes from +1 to 0, then −1. (+1/0) lies 0.27 eV above the valence-band top and 2.04 eV below the conduction-band bottom. (0/−1) lies 0.49 eV above the valence-band top and 1.82 eV below the conduction-band bottom.", "Counting from the valence-band top, the study from r²SCAN's energies, in HSE06's gap of 2.3 eV, has (+1/0) at 0.18 eV; (0/−1) at 0.48 eV. That puts (+1/0) 2.08 eV and (0/−1) 1.78 eV below HSE06's conduction-band bottom. Not all of that study's levels are settled.", "At a charge of −1, it has 4 P at 2.58 to 2.64 Å, where Ga had 4 P at 2.36 Å. At a charge of 0, with one unpaired electron and 63% of the atoms' spin on three P, it has 4 P at 2.61 to 2.70 Å, where Ga had 4 P at 2.36 Å, and lies 0.7 Å off the site. At a charge of +1, it has 4 P at 2.71 to 2.79 Å, where Ga had 4 P at 2.36 Å, and lies 1.0 Å off the site, and 2 P atoms have moved 0.7 to 0.8 Å away from the defect's site.", "The defect's own relaxation in DD-RSH-CAM gained 0.04 eV at +1, 0.01 eV at 0 and 0.01 eV at −1.", "At a charge of 0 the defect can capture an electron from the conduction-band bottom, which frees 1.82 eV. Its luminescence isn't settled, since its relaxation energy depends too much on the supercell. The atoms then move, by 5.4 amu^½ Å in mass-weighted distance. Any error in DD-RSH-CAM's gap passes into these energies.", "The charge 0 is stable by only 0.11 eV, which is within this method's error, so it may not be stable at all."]}, "run_times": ["HSE06 single point, with a search for lower states, in our DFT code, 2 runs (54 atoms): 87 to 143 s each on 8 vCPUs (AMD EPYC, Intel Xeon).", "HSE06 relaxation, with a search for lower states, in our DFT code, 4 runs (54 atoms): 44 to 649 s each on 8 vCPUs (AMD EPYC, Intel Xeon).", "HSE06 band edges of the host in our DFT code (2 atoms): 6 s on 16 vCPUs (AMD EPYC).", "DD-RSH-CAM single point, with a search for lower states, in our DFT code, 2 runs (54 atoms): 125 to 161 s each on 8 vCPUs (AMD EPYC, Intel Xeon).", "DD-RSH-CAM relaxation, with a search for lower states, in our DFT code, 4 runs (54 atoms): 57 to 506 s each on 8 vCPUs (AMD EPYC, Intel Xeon).", "DD-RSH-CAM band edges of the host in our DFT code (2 atoms): 6 s on 16 vCPUs (AMD EPYC).", "HSE06 single point of a reference in our DFT code, 2 runs (1 to 4 atoms): 12 to 23 s each on 8 vCPUs (AMD EPYC).", "r²SCAN single point, with a search for lower states, in our DFT code, 4 runs (54 atoms): 28 to 112 s each on 8 vCPUs (AMD EPYC, Intel Xeon).", "r²SCAN single point of a reference in our DFT code, 2 runs (1 to 4 atoms): 4 to 6 s each on 8 vCPUs (AMD EPYC)."]}